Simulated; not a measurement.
{"formula": "CuMnGaSe3", "space_group": "Cm", "property": "altermagnetism and spin splitting", "method": {"name": "r²SCAN", "program": "dft", "known_error": "Its classing of a given order agreed with a second analysis for all 137 antiferromagnets in our tests, so it is as sure as the calculated order and structure."}, "notes": ["In the calculated order, spins are opposed in all of the Mn–Mn pairs at 3.98 Å and in none at 5.72 Å. The real crystal's pattern can be another.", "The remaining notes are on the crystal's structure and ground state.", "r²SCAN can choose the wrong magnetic order, or give one to a crystal that really has none."], "caution": "The crystal's structure or ground state is in some doubt; see the notes after the results.", "structure": {"cell": {"a": 13.312, "b": 3.984, "c": 5.724, "beta": 115.42}, "sites": [["Cu", "2a", 0, 0, 0], ["Mn", "2a", 0.3331, 0, 0.3249], ["Ga", "2a", 0.6611, 0, 0.6381], ["Se", "2a", 0.1585, 0, 0.8938], ["Se", "2a", 0.5013, 0, 0.2332], ["Se", "2a", 0.8334, 0, 0.5933]], "relaxed_in": "r²SCAN", "starting_structure": "a calculated one, made by putting other elements into a structure from the Materials Project or the Crystallography Open Database and relaxing it with the learned potential PET-OMat"}, "values": {"is_altermagnet": false, "largest_spin_moment_within_a_sphere_μB": 4.23}, "ground_state": {"method": "r²SCAN", "program": "dft", "energy_above_hull_meV_per_atom": 22, "magnetic_order": "antiferromagnetic"}, "notes_on_the_results": {"notes": ["It isn't an altermagnet, since a translation takes one spin's atoms to the other's, which makes the two spins' bands the same at every k-point. None of the orders that were searched is one.", "The remaining notes are on the crystal's structure and ground state.", "Without a U, the gap in r²SCAN of a compound with moments on an open d shell can be several times too narrow."]}}